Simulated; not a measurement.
{"formula": "LiTl2AgTe4", "space_group": "I-4", "property": "band gap", "method": {"name": "HSE06, without phonons or spin–orbit coupling, but for the values that name the coupling", "program": "dft", "known_error": "In our tests on 56 compounds of Tl, Pb or Bi, HSE06 without spin–orbit coupling missed the measured gap by 0.5 eV on average, and was usually too wide."}, "notes": ["The change that spin–orbit coupling makes to the gap is from HSE06 made self-consistent with it.", "In our tests on 16 gaps under 4 eV, HSE06 with the coupling was 0.2 eV narrower than measured on average, and it can be 1 eV narrower in an ionic crystal.", "The remaining notes are on the crystal's structure and ground state.", "The ground state's two gaps alone don't show whether spin–orbit coupling has inverted the bands."], "caution": "Some of these results are doubtful; see the notes after them.", "values": {"band_gap_eV": 0.79, "gap_type": "direct", "valence_top_at": "Γ", "conduction_bottom_at": "Γ", "least_direct_gap_eV": 0.79, "band_gap_with_spin_orbit_eV": 0.5, "least_direct_gap_with_spin_orbit_eV": 0.5}, "structure": {"cell": {"a": 6.487, "c": 12.952}, "sites": [["Li", "2a", 0, 0, 0], ["Tl", "2b", 0, 0, 0.5], ["Tl", "2c", 0, 0.5, 0.25], ["Ag", "2d", 0, 0.5, 0.75], ["Te", "8g", 0.2338, 0.2474, 0.8761]], "relaxed_in": "r²SCAN+rVV10", "starting_structure": "a calculated one from the Open Quantum Materials Database"}, "ground_state": {"method": "r²SCAN+rVV10", "program": "dft", "energy_above_hull_meV_per_atom": 71, "band_gap_eV": 0.42, "band_gap_with_spin_orbit_eV": 0.18, "magnetic_order": "none"}, "notes_on_the_results": {"notes": ["In so narrow a gap the coupling may have inverted the bands, which this calculation doesn't check."]}, "run_times": {"this_property": ["HSE06 single point with band energies, 2 runs (8 atoms): 12 s (75 k-points, bands at 2 k-points) and 18 s (32 k-points, bands at 1 k-point) on 16 vCPUs.", "HSE06 single point, 4 runs (8 atoms): from 17 s (75 k-points) to 30 s (4×4×4 k-mesh) on 16 vCPUs, summing to 1.8 min.", "HSE06+SOC single point (8 atoms, 4×4×4 k-mesh): 3.6 min on 16 vCPUs (Intel Xeon).", "HSE06+SOC single point with band energies (8 atoms, 4×4×4 k-mesh, bands at 3 k-points): 2.8 min on 32 vCPUs (Intel Xeon).", "Together these used 3.0 vCPU-hours."]}}